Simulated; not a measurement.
{"formula": "RbMnZrF7", "space_group": "Cmcm", "property": "magnetic ordering temperature, exchange couplings and magnons", "method": {"name": "r²SCAN+U (U = 1.7 eV on Mn) fit to collinear orders' energies, with a classical Monte Carlo", "program": "The DFT code and UppASD 6.0.2", "known_error": "On oxides and fluorides with a U it was mostly too low, and came within a quarter of the measured ordering temperature for 7 of 9 in our first test but only 1 of 11 in a second, where it gave 0.1 to 2 times the measured one, and it was far too high for a ferromagnetic iodide."}, "notes": ["These values belong to the calculated collinear order, which may well not be the real one, and another order would have others.", "The couplings are from the energies of collinear orders, with the relaxed crystal held. 15 runs were made, in cells of up to 40 atoms. The k-meshes have 16 to 45 points.", "The model leaves out anisotropy, which can hold a collinear order against a small gain.", "The Curie–Weiss temperature is much rougher than an ordering temperature, and can have the wrong sign where couplings compete.", "A coupling's neighbours are the number of such pairs that an atom of its first site has, on average.", "With the same couplings, quantum spins S would have mean-field and Curie–Weiss temperatures (S + 1)/S times as large as these classical ones.", "With a U the couplings and magnons may still be too strong. Classical spins order too low, which can hide that in the temperature.", "The remaining notes are on the crystal's structure and ground state.", "A measured crystal that otherwise matches it is reported with a distortion to a lower symmetry, which the calculated one lacks.", "In our tests on five chlorides and bromides, the gap in r²SCAN with a U was up to 1.5 eV too narrow. We have tested no fluoride, whose gap may be several eV too narrow.", "r²SCAN+U can choose the wrong magnetic order, or give one to a crystal that really has none."], "caution": "Some of these results are doubtful; see the notes after them.", "structure": {"cell": {"a": 6.669, "b": 10.957, "c": 8.31}, "sites": [["Rb", "4a", 0, 0, 0], ["Mn", "4c", 0, 0.3083, 0.25], ["Zr", "4c", 0, 0.6917, 0.25], ["F", "4c", 0, 0.505, 0.25], ["F", "8f", 0, 0.2983, 0.5061], ["F", "8g", 0.1829, 0.8487, 0.25], ["F", "8g", 0.1984, 0.1419, 0.25]], "relaxed_in": "r²SCAN+U (U = 1.7 eV on Mn)", "starting_structure": "a measured one from the Crystallography Open Database"}, "values": {"neel_temperature_K": 0.67, "mean_field_temperature_K": 1.4, "curie_weiss_temperature_K": -1.9, "model_keeps_the_order": false, "magnon_bandwidth_meV": null, "mean_spins_with_what_they_induce_μB": {"Mn": 5.0}, "chief_couplings": [{"pair": "Mn–Mn", "distance_Å": 5.48, "neighbours": 4, "spins": "half opposed", "J_meV": -0.01}, {"pair": "Mn–Mn", "distance_Å": 5.91, "neighbours": 2, "spins": "half opposed", "J_meV": -0.02}, {"pair": "Mn–Mn", "distance_Å": 6.41, "neighbours": 4, "spins": "half opposed", "J_meV": -0.01}, {"pair": "Mn–Mn", "distance_Å": 6.67, "neighbours": 2, "spins": "opposed", "J_meV": -0.07}, {"pair": "Mn–Mn", "distance_Å": 7.93, "neighbours": 2, "spins": "half opposed", "J_meV": 0.0}, {"pair": "Mn–Mn", "distance_Å": 8.31, "neighbours": 2, "spins": "opposed", "J_meV": -0.11}]}, "ground_state": {"method": "r²SCAN+U", "program": "dft", "energy_above_hull_meV_per_atom": 0, "magnetic_order": "antiferromagnetic", "kind_of_order_is_decided_in_this_method": false}, "notes_on_the_results": {"notes": ["They are fitted to E = −Σ J e·e over pairs of unit vectors, so a positive J favours parallel spins. There are 6 couplings, out to 8.3 Å, which take in those of longer bonds. The fit misses the energies by 0.00 meV per spin, where those energies span 0.43 meV per spin.", "All of one atom's couplings add up to: Mn +0.37 meV. In such a sum each counts as positive where it favours this order. In the model, parallel spins lie 0.43 meV per spin above this order, with the structure held.", "Cooled in UppASD, the model ends in a spiral or canted state, under 0.01 meV per spin below this order. That gain is 0.6% of the cooled state's energy. In that state the Mn–Mn pairs at 6.41 Å that are parallel in this order have a mean cosine of −0.50, and the Mn–Mn pairs at 6.41 Å that are opposed in this order have a mean cosine of +0.43.", "In a classical Monte Carlo (UppASD) the cooled state orders at 0.67 K, against 1.4 K in mean field. That state isn't the collinear order that was calculated, but is nearly level with it and has no net moment either, so its temperatures are taken for the crystal's. In one direction its order has next to no stiffness, since its layers or chains are hardly coupled or since couplings cancel, and a lone layer or chain of such spins never quite orders. So the Monte Carlo's figure is only an estimate: the temperature at which the order spreads across the finite sample that was simulated, or across one of its layers. Whether and where the real crystal orders would depend on its anisotropy and on quantum fluctuations, which are left out.", "The remaining notes are on the crystal's structure and ground state.", "The crystal's relaxation began in space group P2_1/m with 20 atoms in the primitive cell, and ended within 0.03 Å of the higher symmetry of space group Cmcm.", "The magnetic order is undecided, since the lowest states are too close to rank with confidence.", "The gap depends on the order: in r²SCAN+U and on the same k-points, another state, with a net moment of 5.0 μB per formula unit, has a gap that is 0.28 eV narrower."]}, "run_times": {"this_property": ["r²SCAN+U single point, 15 runs (spin-polarised): from 9 s (20 atoms, 45 k-points) to 35 s (40 atoms, 20 k-points) on 16 vCPUs (AMD EPYC), summing to 4.5 min.", "UppASD, classical Heisenberg Monte Carlo temperature scan with the model's ground state (4 spins and 32 couplings per cell, supercells of some thousands of spins): 4.4 min on 16 vCPUs (AMD EPYC).", "Together these used 2.4 vCPU-hours."]}}